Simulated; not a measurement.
{"material": "amorphous SiO₂/largely crystalline HfO₂ with an oxide layer of Po, at 10.9×10¹⁴ cations/cm²", "family": "thinner and thicker dipole layers between amorphous silica and largely crystalline hafnia", "design": {"dopant": "Po", "codopant": null, "share": 50, "cations": 12}, "added_cations_1e14_per_cm2": {"Po": 10.88}, "method": "Learned potentials made this structure. NEP89 quenched the two films, and PET-MAD relaxed them, and then, with every mass set to 25 u, melted the middle of the stack at 5000 K, held it at 3200 K for 4.5 ps, cooled it to 1400 K in 9 ps and then to 100 K, and relaxed it. r²SCAN at 500 eV (PAW, Γ point, dipole correction) then relaxed it for up to 12 steps, towards 0.12 eV/Å. Atoms tagged 0 stayed where the potentials put them, and those tagged 2 moved as one body. The undoped stacks' and crystalline oxides' values were calculated beforehand in the DFT code, with the same PAW files. A threshold shift is the vacuum step of a blank, which is the same stack with a layer of HfO₂, less this stack's. The blank's layer has as many cations as this one. What HSE06 adds to the blank is taken from a blank with eight. No cell was tested for whether bonds still join the silica to the hafnia.", "check_against_measurements": "At this dose the method failed its check. With La, Al and Y, mean shifts from the blank were 0.37 V off, where predicting no shift gives 0.29, though the three came out in the measured order. From the stack with no layer, which wasn't the check's zero, they were 0.20 V off. The measured values were interpolated or scaled from other doses, and the other elements and quantities are unchecked at this one. No measured shift was compared for Po.", "limits": "There is no silicon channel, gate metal or fixed charge, and the layer was put at the interface by hand. The potentials have no explicit long-range electrostatics. PET-MAD's energies favour large dipoles more than r²SCAN's do, so it probably exaggerates differences between layers. The slab's free faces can set its gap. The melt's height is fixed by an assumed volume for each oxide, which the added thickness mostly repeats.", "note": "This is one small glass. Its step scatters from glass to glass by 0.6 to 1.2 V, depending on the layer, so only the mean of many is a prediction. A state's shares are as the DFT code divides it among the atoms, and another division would give other shares.", "zero_of_the_shifts": "The blank only adds HfO₂ to HfO₂, which should shift nothing, yet its vacuum step lies 0.41 ± 0.05 V from that of the stack with no layer, for an unknown cause. So the zero of these shifts is unsure by about that much, and those from the blank were mostly more negative than the measured ones.", "threshold_shift_of_all_cells_V": {"mean": -0.994, "standard_error": 0.062, "cells": 125, "mean_from_the_stack_with_no_layer": -0.578}, "r2SCAN": {"vacuum_step_hafnia_less_silica_eV": -0.986, "slab_gap_eV": 2.537, "highest_filled_state_shares": {"O": 0.94, "Si": 0.0, "Hf": 0.03, "Po": 0.03}, "lowest_empty_state_shares": {"O": 0.46, "Si": 0.04, "Hf": 0.0, "Po": 0.49}, "threshold_shift_V": -0.792, "largest_force_left_eV_per_angstrom": 0.393, "dopants": {"Po": {"effective_coordination_number": 4.2, "oxygen_bond_angstrom": 2.131, "share_of_its_oxygens_on_Si": 0.3, "share_of_its_oxygens_on_Hf": 0.52}}, "Si_O_Si_bridges": 41, "oxygens_on_one_Si": 14, "O_O_bonds": 0}, "structure_from_the_learned_potentials": {"cell_angstrom": [10.5, 10.5, 31.0], "elements": "O O O Si O O Si Si O O O O O O Si O O Si Si O O O Si O O Si Si Si Si O O O Si Si O O O O O O O O O Si O Si O O O O O O Si Si Si O Si O Si O Si O O Si O Si Si O O O O O O O Hf O O O Hf O O O Hf O O O O Hf Hf Hf O Hf Hf Hf O Hf Hf O Hf O Hf Hf O O O Hf Hf O O O O O Hf O O O Hf O O O Hf Hf O Hf O Hf Hf O O O O O O O O O Hf O O O O O O O Po O Po O Po O O O O Po Po O Po Po O Po O O O Po O O O Po O O O O O Po O Po O O O O", "tags": "001010111011001110000110000011110101011110001100110011000111111100001100212122211211121222112121112111212212211112122212222121111112221122221212111111111111111111111111111111111111", "positions_angstrom": [[1.993, 1.491, 8.814], [4.124, 2.274, 7.417], [7.51, 9.415, 12.559], [9.264, 4.665, 5.892], [8.714, 9.071, 10.087], [5.684, 2.677, 5.385], [4.72, 9.722, 9.524], [2.545, 3.89, 11.02], [8.268, 1.034, 10.298], [8.797, 4.752, 7.447], [7.526, 7.152, 11.301], [0.676, 5.612, 9.305], [2.145, 7.383, 7.877], [10.11, 0.345, 8.569], [6.08, 4.362, 10.815], [9.582, 5.313, 11.354], [3.336, 3.702, 9.607], [0.971, 0.713, 7.806], [4.201, 2.12, 5.811], [4.209, 0.537, 5.449], [8.827, 8.846, 5.902], [4.945, 5.498, 10.821], [8.658, 10.44, 9.185], [0.707, 1.694, 6.523], [6.186, 9.282, 5.881], [2.077, 8.446, 6.644], [9.853, 7.606, 6.212], [4.667, 9.713, 6.27], [4.502, 1.744, 11.479], [3.739, 8.471, 9.94], [7.13, 4.586, 12.023], [6.73, 4.495, 9.314], [0.854, 7.152, 8.841], [5.136, 6.944, 14.959], [7.365, 2.613, 7.516], [3.686, 7.3, 14.235], [4.688, 10.034, 7.858], [10.129, 8.326, 17.525], [2.01, 8.121, 12.303], [0.797, 8.171, 10.057], [9.888, 7.648, 12.309], [10.065, 7.369, 7.838], [2.804, 2.816, 5.238], [7.881, 3.848, 8.434], [4.883, 0.968, 12.841], [5.019, 0.811, 14.453], [1.689, 9.894, 7.249], [1.978, 3.761, 7.515], [9.18, 3.572, 9.481], [6.142, 9.242, 10.209], [3.549, 8.567, 5.969], [7.71, 10.076, 7.905], [0.575, 8.506, 11.621], [10.299, 4.543, 10.148], [2.926, 2.761, 8.384], [8.186, 3.61, 5.219], [1.425, 3.113, 6.13], [4.314, 0.625, 10.293], [8.774, 6.47, 12.109], [2.617, 5.571, 16.462], [7.447, 8.765, 11.056], [0.325, 10.073, 11.937], [5.183, 2.212, 15.232], [7.186, 9.226, 14.148], [9.304, 6.249, 5.476], [7.235, 2.443, 5.894], [7.643, 9.903, 6.295], [7.726, 0.898, 5.603], [5.606, 2.813, 10.988], [5.012, 6.984, 16.536], [0.268, 4.088, 5.559], [0.856, 7.983, 5.66], [8.359, 4.853, 25.728], [0.966, 2.034, 13.336], [1.815, 3.101, 25.352], [7.142, 4.601, 21.514], [8.357, 1.354, 25.724], [0.344, 10.102, 23.967], [9.73, 8.351, 24.254], [6.561, 9.81, 20.398], [7.117, 1.565, 21.452], [0.342, 3.103, 23.965], [2.85, 2.89, 21.63], [1.755, 7.079, 18.965], [9.553, 4.824, 22.193], [3.066, 10.108, 23.769], [6.411, 3.086, 19.121], [1.816, 10.102, 25.354], [1.816, 6.6, 25.348], [7.066, 6.601, 25.356], [3.792, 3.179, 17.634], [8.386, 6.462, 21.621], [4.482, 8.353, 24.251], [2.888, 9.984, 21.694], [3.11, 8.354, 25.72], [8.273, 10.211, 21.55], [6.169, 8.184, 19.323], [1.412, 10.159, 18.956], [7.063, 3.101, 25.353], [8.887, 1.486, 13.492], [5.516, 1.398, 20.286], [8.189, 4.209, 18.108], [0.667, 1.352, 25.78], [4.462, 5.153, 22.054], [3.11, 4.851, 25.719], [9.73, 1.352, 24.253], [5.613, 2.495, 17.201], [5.919, 8.355, 25.781], [5.592, 3.1, 23.963], [9.508, 1.315, 22.09], [4.304, 1.264, 22.152], [4.302, 8.68, 18.585], [8.515, 3.139, 21.605], [3.068, 6.603, 23.765], [8.484, 8.985, 15.136], [5.594, 6.603, 23.966], [4.477, 1.351, 24.253], [0.669, 4.854, 25.778], [9.373, 9.921, 19.845], [8.318, 10.102, 23.77], [7.065, 10.102, 25.353], [9.728, 4.852, 24.253], [8.36, 8.352, 25.726], [5.689, 4.827, 20.184], [0.669, 8.349, 25.779], [3.351, 6.957, 17.777], [0.278, 8.229, 19.638], [1.885, 4.66, 21.654], [9.037, 8.392, 22.152], [4.134, 8.42, 22.137], [6.605, 7.014, 20.834], [8.316, 6.602, 23.77], [0.344, 6.601, 23.959], [5.918, 4.852, 25.778], [1.985, 2.7, 19.695], [2.552, 8.65, 16.723], [4.481, 4.851, 24.249], [5.916, 1.351, 25.779], [3.063, 3.097, 23.766], [3.109, 1.353, 25.729], [1.803, 3.194, 15.665], [8.314, 3.105, 23.769], [1.671, 1.205, 21.643], [5.596, 10.103, 23.96], [1.823, 3.73, 17.753], [1.425, 8.698, 21.273], [3.311, 10.4, 17.971], [1.074, 7.105, 14.875], [8.831, 9.744, 17.082], [9.913, 5.161, 17.474], [6.896, 5.564, 18.697], [4.451, 3.153, 20.474], [5.41, 5.425, 14.328], [7.17, 4.407, 14.181], [0.019, 1.936, 15.091], [8.364, 6.068, 13.649], [3.834, 7.105, 11.623], [2.923, 6.421, 21.491], [3.811, 10.432, 15.098], [1.963, 5.199, 14.563], [7.727, 5.351, 16.018], [9.519, 6.805, 20.075], [3.19, 2.665, 11.869], [2.14, 9.028, 14.743], [6.426, 0.018, 14.733], [10.442, 4.807, 14.796], [5.486, 0.797, 18.168], [9.964, 1.445, 11.803], [2.51, 5.407, 11.68], [0.948, 3.555, 10.79], [0.549, 2.043, 17.667], [3.777, 0.236, 19.99], [9.138, 3.244, 19.684], [9.542, 6.392, 15.876], [6.225, 7.932, 14.285], [0.392, 1.371, 19.754], [4.27, 6.18, 19.466], [7.526, 2.9, 16.751], [7.371, 8.568, 17.818], [0.541, 10.479, 15.532]]}, "structure_after_r2SCAN": {"cell_angstrom": [10.5, 10.5, 31.0], "elements": "O O O Si O O Si Si O O O O O O Si O O Si Si O O O Si O O Si Si Si Si O O O Si Si O O O O O O O O O Si O Si O O O O O O Si Si Si O Si O Si O Si O O Si O Si Si O O O O O O O Hf O O O Hf O O O Hf O O O O Hf Hf Hf O Hf Hf Hf O Hf Hf O Hf O Hf Hf O O O Hf Hf O O O O O Hf O O O Hf O O O Hf Hf O Hf O Hf Hf O O O O O O O O O Hf O O O O O O O Po O Po O Po O O O O Po Po O Po Po O Po O O O Po O O O Po O O O O O Po O Po O O O O", "tags": "001010111011001110000110000011110101011110001100110011000111111100001100212122211211121222112121112111212212211112122212222121111112221122221212111111111111111111111111111111111111", "positions_angstrom": [[1.993, 1.491, 8.814], [4.124, 2.274, 7.417], [7.522, 9.377, 12.541], [9.264, 4.665, 5.892], [8.707, 9.076, 10.08], [5.684, 2.677, 5.385], [4.702, 9.71, 9.502], [2.559, 3.868, 10.99], [8.247, 1.035, 10.278], [8.797, 4.752, 7.447], [7.542, 7.118, 11.256], [0.687, 5.614, 9.304], [2.145, 7.383, 7.877], [10.11, 0.345, 8.569], [6.121, 4.33, 10.826], [9.628, 5.282, 11.371], [3.367, 3.714, 9.59], [0.971, 0.713, 7.806], [4.201, 2.12, 5.811], [4.209, 0.537, 5.449], [8.827, 8.846, 5.902], [5.007, 5.473, 10.957], [8.651, 10.442, 9.174], [0.707, 1.694, 6.523], [6.186, 9.282, 5.881], [2.077, 8.446, 6.644], [9.853, 7.606, 6.212], [4.667, 9.713, 6.27], [4.515, 1.723, 11.412], [3.706, 8.505, 9.94], [7.224, 4.485, 11.987], [6.732, 4.502, 9.311], [0.854, 7.152, 8.841], [5.149, 6.768, 14.773], [7.365, 2.613, 7.516], [3.726, 7.038, 13.964], [4.688, 10.034, 7.858], [10.007, 8.327, 17.43], [2.0, 8.105, 12.26], [0.778, 8.192, 10.034], [9.886, 7.628, 12.285], [10.065, 7.369, 7.838], [2.804, 2.816, 5.238], [7.881, 3.848, 8.434], [4.872, 0.866, 12.729], [4.998, 0.807, 14.342], [1.689, 9.894, 7.249], [1.978, 3.761, 7.515], [9.186, 3.567, 9.477], [6.115, 9.213, 10.22], [3.549, 8.567, 5.969], [7.71, 10.076, 7.905], [0.56, 8.503, 11.6], [10.316, 4.536, 10.133], [2.926, 2.761, 8.384], [8.186, 3.61, 5.219], [1.425, 3.113, 6.13], [4.312, 0.647, 10.208], [8.778, 6.444, 12.087], [2.55, 5.589, 16.318], [7.437, 8.738, 11.033], [0.29, 10.055, 11.98], [5.318, 2.235, 15.02], [7.133, 9.125, 14.109], [9.304, 6.249, 5.476], [7.235, 2.443, 5.894], [7.643, 9.903, 6.295], [7.726, 0.898, 5.603], [5.635, 2.784, 10.969], [4.953, 6.942, 16.337], [0.268, 4.088, 5.559], [0.856, 7.983, 5.66], [8.418, 4.882, 25.501], [0.981, 2.031, 13.196], [1.874, 3.129, 25.125], [7.181, 4.585, 21.302], [8.416, 1.383, 25.497], [0.402, 10.131, 23.74], [9.789, 8.38, 24.026], [6.469, 9.853, 20.345], [7.135, 1.602, 21.264], [0.4, 3.132, 23.738], [2.86, 2.94, 21.426], [1.751, 7.026, 18.82], [9.6, 4.833, 21.959], [3.125, 10.137, 23.542], [6.415, 3.052, 18.913], [1.874, 10.13, 25.127], [1.875, 6.629, 25.121], [7.125, 6.63, 25.129], [3.75, 2.967, 17.432], [8.436, 6.461, 21.408], [4.541, 8.382, 24.023], [2.907, 10.025, 21.485], [3.169, 8.382, 25.493], [8.253, 10.227, 21.364], [5.936, 8.205, 19.379], [1.41, 10.126, 18.797], [7.121, 3.13, 25.126], [8.855, 1.664, 13.35], [5.524, 1.438, 20.11], [8.261, 4.122, 17.931], [0.726, 1.381, 25.553], [4.505, 5.202, 21.83], [3.169, 4.88, 25.492], [9.788, 1.38, 24.026], [5.664, 2.443, 17.034], [5.977, 8.384, 25.554], [5.65, 3.129, 23.735], [9.547, 1.303, 21.825], [4.335, 1.303, 21.927], [4.168, 8.758, 18.432], [8.545, 3.149, 21.422], [3.127, 6.632, 23.537], [8.356, 8.912, 15.178], [5.653, 6.632, 23.739], [4.536, 1.38, 24.026], [0.728, 4.883, 25.551], [9.262, 9.949, 19.56], [8.376, 10.131, 23.542], [7.124, 10.13, 25.126], [9.786, 4.881, 24.026], [8.419, 8.38, 25.499], [5.732, 4.857, 19.995], [0.728, 8.378, 25.552], [3.324, 7.03, 17.583], [0.297, 8.21, 19.472], [1.934, 4.719, 21.456], [9.097, 8.422, 21.884], [4.203, 8.458, 21.826], [6.612, 6.973, 20.716], [8.375, 6.63, 23.543], [0.403, 6.63, 23.732], [5.976, 4.88, 25.55], [1.901, 2.771, 19.56], [2.535, 8.697, 16.55], [4.54, 4.88, 24.021], [5.975, 1.38, 25.552], [3.122, 3.126, 23.538], [3.167, 1.382, 25.501], [1.81, 3.182, 15.48], [8.372, 3.134, 23.542], [1.681, 1.22, 21.467], [5.655, 10.132, 23.733], [1.83, 3.683, 17.574], [1.465, 8.693, 21.103], [3.256, 10.478, 17.812], [1.026, 7.169, 14.771], [8.581, 9.666, 17.194], [10.01, 5.062, 17.339], [7.016, 5.474, 18.556], [4.444, 3.211, 20.246], [5.51, 5.226, 14.298], [7.292, 4.281, 14.117], [0.094, 1.973, 14.962], [8.356, 6.04, 13.618], [3.82, 7.081, 11.598], [2.96, 6.475, 21.311], [3.69, 10.607, 15.015], [1.916, 5.297, 14.433], [7.785, 5.239, 15.95], [9.562, 6.765, 19.858], [3.214, 2.649, 11.836], [2.06, 9.17, 14.617], [6.298, -0.121, 14.68], [10.436, 4.81, 14.663], [5.501, 0.745, 17.954], [9.956, 1.44, 11.706], [2.511, 5.382, 11.636], [0.967, 3.53, 10.739], [0.63, 1.965, 17.492], [3.734, 0.36, 19.777], [9.225, 3.112, 19.495], [9.542, 6.376, 15.809], [6.187, 7.804, 14.088], [0.399, 1.366, 19.63], [4.404, 6.348, 19.254], [7.616, 2.761, 16.591], [7.184, 8.459, 17.862], [0.636, 10.487, 15.337]]}, "run_times": ["melt and quench of 2 cells with the learned potential PET-MAD, 64 runs (180 atoms): 2,282 to 5,614 s each on 4 vCPUs (AMD EPYC, Intel Xeon).", "r²SCAN relaxation, 125 runs (180 atoms): 620 to 2,383 s each on 16 vCPUs (AMD EPYC, Intel Xeon).", "HSE06 single point, 4 runs (180 atoms): 995 to 1,113 s each on 16 vCPUs (AMD EPYC)."]}